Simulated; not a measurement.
{"formula": "KNbF6", "space_group": "P4_2/mcm", "property": "band gap under pressure", "method": {"name": "r²SCAN, from cells of slightly less and more volume with the shape and atoms relaxed, at 0 K", "program": "dft", "known_error": "In our tests of r²SCAN on nine mostly stiff crystals without moments, the gap's dE/d ln V was on average 1.0 eV from the measured one and its dE/dP 7 meV per GPa, though a soft crystal's error per GPa can be many times that."}, "notes": ["The remaining notes are on the crystal's structure and ground state.", "The gap of a halide in r²SCAN is typically 25 to 35% too narrow, by our tests."], "caution": "Some of these results are doubtful; see the notes after them.", "structure": {"cell": {"a": 5.262, "c": 9.673}, "sites": [["K", "2b", 0, 0, 0.25], ["Nb", "2c", 0.5, 0.5, 0], ["F", "4i", 0.2429, 0.2429, 0], ["F", "8o", 0.3181, 0.3181, 0.362]], "relaxed_in": "r²SCAN", "starting_structure": "a calculated one from the Materials Project"}, "values": {"gap_slope_with_pressure_meV_per_GPa": 0.4, "gap_slope_with_log_volume_eV": -0.01, "least_direct_gap_slope_with_log_volume_eV": 0.12, "hydrostatic_bulk_modulus_GPa": 21.9}, "ground_state": {"method": "r²SCAN", "program": "dft", "energy_above_hull_meV_per_atom": 0, "band_gap_eV": 6.12, "magnetic_order": "none"}, "notes_on_the_results": {"notes": ["With 2% less and more volume (steps of 0.02 in ln V), and the shape and atoms relaxed, the pressure changes by +0.47 and −0.41 GPa, which is a bulk modulus of 21.9 GPa. Each 1% of volume changes a by 0.28% and c by 0.45%.", "The r²SCAN gap changes by 0 meV when squeezed and by 0 meV when stretched, so dE/d ln V is −0.01 eV and dE/dP is 0.4 meV per GPa.", "The least direct gap changes by −2 meV when squeezed and by +2 meV when stretched, so its dE/d ln V is 0.12 eV and its dE/dP is −5.3 meV per GPa.", "A slope of under 1 eV in the volume is within the method's error, so even its sign is unsure.", "The remaining notes are on the crystal's structure and ground state.", "The crystal's relaxation began in space group P-4c2 with 16 atoms in the primitive cell, and ended within 0.03 Å of the higher symmetry of space group P4_2/mcm."]}, "run_times": {"this_property": ["r²SCAN relaxation in a fixed cell, 5 runs (16 atoms, 150 k-points): from 6 s (1 step) to 12 s (4 steps) on 16 vCPUs (AMD EPYC), summing to 40 s.", "r²SCAN single point with band energies, 3 runs (16 atoms, 36 k-points, bands at 16 k-points): 11 to 12 s each on 4 vCPUs (AMD EPYC), summing to 34 s.", "Together these used 13 vCPU-minutes."]}}